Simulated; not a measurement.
{"formula": "CaCrNb2N4", "space_group": "Cmcm", "property": "altermagnetism and spin splitting", "method": {"name": "r²SCAN", "program": "dft", "known_error": "Its classing of a given order agreed with a second analysis for all 137 antiferromagnets in our tests, so it is as sure as the calculated order and structure."}, "notes": ["The remaining notes are on the crystal's structure and ground state.", "r²SCAN can give a metal moments that are too large, or that the real one lacks, and can choose the wrong order."], "caution": "The crystal's structure or ground state is in some doubt; see the notes after the results.", "values": {"is_altermagnet": false, "largest_spin_moment_within_a_sphere_μB": 1.19}, "structure": {"cell": {"a": 3.132, "b": 10.771, "c": 10.852}, "sites": [["Ca", "4c", 0, 0.1047, 0.25], ["Cr", "4c", 0, 0.8393, 0.25], ["Nb", "8f", 0, 0.3691, 0.0431], ["N", "4a", 0, 0, 0], ["N", "4c", 0, 0.4343, 0.25], ["N", "8f", 0, 0.2694, 0.6157]], "relaxed_in": "r²SCAN", "starting_structure": "a calculated one from the Alexandria database"}, "ground_state": {"method": "r²SCAN", "program": "dft", "energy_above_hull_meV_per_atom": 117, "magnetic_order": "antiferromagnetic"}, "notes_on_the_results": {"notes": ["In the calculated order, spins are parallel out to 3.13 Å, and opposed in all of the Cr–Cr pairs at 5.61 Å and in none at 5.97 Å. The real crystal's pattern can be another.", "It isn't an altermagnet, since a translation takes one spin's atoms to the other's, which makes the two spins' bands the same at every k-point. None of the orders that were searched is one.", "The remaining notes are on the crystal's structure and ground state.", "Without a U, r²SCAN may turn an insulating nitride with moments into a metal: in our tests HSE06 opened a gap of over 0.3 eV in 12 of 40 such metals."]}}